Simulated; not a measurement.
{"formula": "Ca2ZnIn5", "space_group": "I4/mmm", "property": "orbital make-up of the electronic states", "method": {"name": "r²SCAN, with Löwdin's projections of the states", "program": "our DFT code", "known_error": "In our tests on 61 crystals, our DFT code and VASP agreed within 0.05 eV on a centre and 1 point on a share nine times in ten, but another choice of orbitals often changes a share by 10 to 60% of itself, and typically moves a centre by 0.1 eV, or by 0.3 for an early metal's d and 0.7 for a metal's p."}, "notes": ["Our DFT code projects the states on free atoms' orbitals, made orthogonal by Löwdin's method, and our own script averages over energy, so counts and shares are approximate.", "A shell's centre is the mean energy of the middle 80% of its filled states, over all its element's atoms, and its marks are the means around their 10% and 90% points. Its count includes its share of the bonds, so a formally empty shell has one too.", "In our tests against measurement (in arXiv:1505.05245 and arXiv:2007.11150), r²SCAN put the d states of Zn and Cd 1.6 to 3.2 eV too high.", "Energies are from the Fermi level, and states are counted down to −17 eV. A shell may have gaps between its marks, so its centre is a mean and needn't be a level. Weight in a distant band can pull a mark far out, and the centre too.", "Densities of states are of both spins, and are converged to about 5%, except beside narrow peaks and in dips. Those at the Fermi level are averaged over about 0.1 eV, so beside a steep edge they take in its tail.", "The rest of the states lies in shells that aren't named, such as most elements' outer s, or in no orbital, as between the atoms. Most metals' empty p shells aren't projected on, so their neighbours' counts and shares take in part of that weight.", "The empty d shell of Ca is projected on for the shares, and not for the counts.", "The d shell of Ca is wide enough to take in part of the neighbours' states, so its weight at the Fermi level can be too high.", "These states are calculated without spin–orbit coupling, which would split In 5p."], "values": {"filled_shells": {"Zn 3d": {"electrons_per_atom": 10.0, "centre_eV": -7.28, "lower_mark_eV": -7.4, "upper_mark_eV": -7.2}, "In 5s": {"electrons_per_atom": 1.3, "centre_eV": -5.15, "lower_mark_eV": -8.1, "upper_mark_eV": -1.7}, "In 5p": {"electrons_per_atom": 2.3, "centre_eV": -2.63, "lower_mark_eV": -6.7, "upper_mark_eV": -0.5}}, "states_at_the_fermi_level_per_eV_per_atom": 0.43, "mean_states_per_eV_per_atom_in_ranges_from_the_fermi_level": {"−1.5 to 0 eV": 0.48, "−0.3 to 0 eV": 0.43, "0 to 0.3 eV": 0.4, "0 to 1.5 eV": 0.42}, "shares_at_the_fermi_level_percent": {"In 5p": 52, "Ca 3d": 28, "In 5s": 10, "the rest": 9}, "states_at_the_fermi_level_per_eV_per_atom_of_its_element": {"Ca 3d": 0.48, "Zn 3d": 0.008, "In 5s": 0.066, "In 5p": 0.36}}, "structure": {"cell": {"a": 6.511, "c": 9.255}, "sites": [["Ca", "4c", 0, 0.5, 0], ["Zn", "2a", 0, 0, 0], ["In", "2b", 0, 0, 0.5], ["In", "8f", 0.25, 0.25, 0.25]], "relaxed_in": "r²SCAN", "starting_structure": "a calculated one from the Alexandria database"}, "ground_state": {"method": "r²SCAN", "program": "our DFT code", "energy_above_hull_meV_per_atom": 108, "magnetic_order": "none"}, "notes_on_the_results": {"notes": ["Within 1.5 eV of the Fermi level the density of states, per eV and atom and averaged over about 0.1 eV, is highest (0.55) at −0.70 eV. Within 1.5 eV of the Fermi level it is lowest (0.35) at +0.35 eV."]}, "run_times": {"this_property": ["Our DFT code, r²SCAN single point with density of states, 2 runs (8 atoms, 8×8×8 k-mesh, 14×14×14 k-mesh for the density of states): 14 to 17 s each on 16 vCPUs (AMD EPYC).", "Of these, the runs added for the analysis of the shells (methods run: r²SCAN) used 3.7 vCPU-minutes.", "Of these, the runs added for the analysis of the Fermi level (methods run: r²SCAN) used 4.5 vCPU-minutes.", "A calculation may also rest on runs that weren't added for it."]}}